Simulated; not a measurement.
{"material": "amorphous Ga₀.₉Si₀.₁O₁.₅₅ on monolayer MoTe₂", "family": "amorphous insulators on monolayer channels", "design": {"channel": "MoTe2", "host": "Ga", "guest": "Si", "share": 0.1, "nitrogen": 0}, "what": "one cell of amorphous Ga₀.₉Si₀.₁O₁.₅₅", "formula": "Ga44O76Si5", "method": "Quenched from the melt with the learned potential PET-MAD, which also gave the vibrations, and relaxed with its cell in r²SCAN (our DFT code). The gap with vibrations is from one snapshot, so its difference from the gap at rest is noisy. A gap is at Γ. It passes over one filled level for every 20 anions, and up to as many empty ones that are spread over fewer than ten atoms. The optical permittivity is from r²SCAN in VASP.", "check_against_measurements": {"summary": "This method failed its check, against 20 barriers for holes by photoemission on MoS₂ and WS₂ of one or more layers. A change of insulator was 1.31 eV off (root mean square), where 0.5 was allowed and predicting no change gives 1.28. The values were 1.0 eV off, and the worst, one each of TiO₂ and ZnO, 2.5 eV. Three changes of channel on silica were 0.95 eV off, against 0.57. Six conduction edges by internal photoemission were from 0.4 eV too low to 1.4 eV too high. These figures are from before hydrogen was tethered to the anions in the melt. The channel's gap, which the barrier for electrons subtracts, is unchecked, as are the density, the permittivity and the bonds.", "properties": {}}, "caveats": ["By our own rule, a cell is partly crystallised if its cations' strongest Bragg peak is over half a perfect crystal's. Glassy ones have 0.15 to 0.4 of it, and some lie between.", "The hybrid's gaps of these glasses can miss those of real films by about 2 eV either way. Silica's is 9.9 eV against a measured 8.9 (Afanas'ev and Stesmans, 2000)."], "quench_ps": 15.0, "partly_crystallised": false, "density_g_cm3": 4.523, "optical_permittivity_zz": 3.156, "gap_ev": {"r2scan": 2.834, "hse06": 4.01, "dielectric_dependent_pbe0": 5.437, "dielectric_dependent_pbe0_with_vibrations": 4.945}, "cations": {"Ga": {"anions_around": 4.341, "median_bond_angstrom": 1.865}, "Si": {"anions_around": 4.0, "median_bond_angstrom": 1.621}}, "largest_force_left_ev_angstrom": 0.033, "structure_from_learned_potential": {"lattice_angstrom": [[11.789, 0.0, 0.0], [0.0, 11.789, 0.0], [0.0, 0.0, 11.789]], "sites_fractional": [["O", 0.3285, 0.5472, 0.2371], ["O", 0.8893, 0.7025, 0.5417], ["O", 0.3634, 0.6528, 0.9961], ["O", 0.5833, 0.8159, 0.0364], ["Ga", 0.437, 0.2762, 0.5417], ["O", 0.0189, 0.7821, 0.7481], ["Ga", 0.0739, 0.1406, 0.8028], ["O", 0.6252, 0.7458, 0.784], ["Ga", 0.0754, 0.7445, 0.8898], ["O", 0.4417, 0.7506, 0.2339], ["O", 0.5312, 0.1766, 0.6746], ["O", 0.2642, 0.0874, 0.9888], ["Ga", 0.6694, 0.4035, 0.623], ["O", 0.3312, 0.1221, 0.2608], ["Ga", 0.8255, 0.195, 0.768], ["O", 0.3799, 0.3567, 0.6588], ["Ga", 0.7693, 0.3098, 0.9836], ["Ga", 0.5777, 0.1571, 0.2161], ["Ga", 0.9455, 0.8289, 0.464], ["Ga", 0.3756, 0.5105, 0.3897], ["Ga", 0.502, 0.9208, 0.9484], ["Si", 0.0172, 0.4317, 0.3767], ["Ga", 0.8301, 0.586, 0.4564], ["Ga", 0.6033, 0.0575, 0.6086], ["O", 0.1329, 0.2039, 0.4103], ["Ga", 0.321, 0.3, 0.7932], ["Ga", 0.9001, 0.9574, 0.9612], ["O", 0.9747, 0.6255, 0.9418], ["Ga", 0.5163, 0.7721, 0.6633], ["O", 0.7859, 0.8591, 0.9023], ["O", 0.7118, 0.5279, 0.539], ["Ga", 0.3915, 0.5229, 0.669], ["O", 0.6329, 0.3886, 0.0201], ["O", 0.9394, 0.0837, 0.8746], ["O", 0.6761, 0.8656, 0.2577], ["O", 0.9019, 0.1617, 0.4841], ["Ga", 0.3239, 0.7354, 0.8606], ["Ga", 0.2192, 0.7018, 0.5368], ["O", 0.5293, 0.0157, 0.2616], ["O", 0.1842, 0.2433, 0.8099], ["O", 0.2355, 0.8164, 0.6365], ["O", 0.0913, 0.7423, 0.4502], ["Ga", 0.7849, 0.7564, 0.2679], ["Ga", 0.109, 0.8926, 0.6718], ["O", 0.8109, 0.7199, 0.1178], ["O", 0.0023, 0.4014, 0.5085], ["O", 0.7242, 0.6541, 0.3629], ["O", 0.5421, 0.4973, 0.3494], ["O", 0.5371, 0.2822, 0.2904], ["O", 0.9943, 0.8374, 0.0059], ["O", 0.4122, 0.6722, 0.7372], ["Ga", 0.2758, 0.2236, 0.3704], ["Ga", 0.5327, 0.8707, 0.1818], ["O", 0.7534, 0.085, 0.6678], ["O", 0.3728, 0.1466, 0.4802], ["O", 0.9341, 0.8018, 0.3067], ["O", 0.7348, 0.3723, 0.3485], ["O", 0.1906, 0.6348, 0.8498], ["O", 0.4964, 0.1817, 0.0845], ["Si", 0.8343, 0.1153, 0.1691], ["O", 0.4499, 0.2572, 0.8786], ["Ga", 0.9292, 0.2882, 0.5777], ["Ga", 0.433, 0.6022, 0.1308], ["Si", 0.3386, 0.7859, 0.3251], ["O", 0.5864, 0.0469, 0.4577], ["Ga", 0.9959, 0.1751, 0.3578], ["O", 0.4561, 0.5393, 0.5295], ["O", 0.5667, 0.9235, 0.6766], ["Ga", 0.176, 0.5236, 0.1921], ["O", 0.8239, 0.6066, 0.7604], ["O", 0.921, 0.5273, 0.3462], ["O", 0.9498, 0.0959, 0.2366], ["O", 0.9672, 0.3274, 0.2937], ["O", 0.5902, 0.4779, 0.7365], ["O", 0.0661, 0.6475, 0.181], ["O", 0.6973, 0.5987, 0.9533], ["Si", 0.6749, 0.5164, 0.0662], ["O", 0.204, 0.8259, 0.9251], ["Ga", 0.6917, 0.983, 0.3608], ["Ga", 0.7177, 0.7554, 0.9954], ["Ga", 0.5649, 0.1616, 0.8271], ["Ga", 0.9254, 0.5088, 0.8464], ["O", 0.4049, 0.4478, 0.046], ["O", 0.5862, 0.5837, 0.1407], ["O", 0.2971, 0.4575, 0.8178], ["Ga", 0.9598, 0.6971, 0.0787], ["Ga", 0.2814, 0.5163, 0.9651], ["O", 0.1527, 0.0055, 0.7737], ["Ga", 0.5915, 0.6104, 0.4627], ["O", 0.813, 0.8796, 0.6781], ["O", 0.8152, 0.2501, 0.1236], ["Ga", 0.8767, 0.7394, 0.6941], ["O", 0.3487, 0.356, 0.4184], ["O", 0.1637, 0.4723, 0.0513], ["O", 0.3191, 0.6781, 0.4144], ["Ga", 0.6924, 0.9, 0.7757], ["Ga", 0.8326, 0.383, 0.2328], ["O", 0.87, 0.3736, 0.8927], ["Ga", 0.67, 0.5967, 0.7926], ["O", 0.9684, 0.1948, 0.698], ["O", 0.5835, 0.3308, 0.5046], ["Ga", 0.8653, 0.0215, 0.5736], ["O", 0.6017, 0.0148, 0.8755], ["O", 0.0246, 0.4715, 0.7379], ["Si", 0.6009, 0.3727, 0.3688], ["O", 0.3774, 0.8931, 0.3993], ["Ga", 0.4301, 0.0349, 0.3857], ["O", 0.7944, 0.3194, 0.6573], ["O", 0.7087, 0.2154, 0.8718], ["O", 0.39, 0.8866, 0.848], ["Ga", 0.1627, 0.5242, 0.7414], ["O", 0.5687, 0.7473, 0.5236], ["O", 0.1401, 0.4692, 0.3332], ["Ga", 0.253, 0.9683, 0.8942], ["Ga", 0.0888, 0.7518, 0.2946], ["O", 0.4281, 0.9492, 0.0833], ["O", 0.2377, 0.5619, 0.6106], ["O", 0.8146, 0.9396, 0.4474], ["Ga", 0.4834, 0.3239, 0.018], ["O", 0.0058, 0.9423, 0.562], ["O", 0.7969, 0.4822, 0.1202], ["O", 0.8153, 0.0248, 0.0719], ["O", 0.2238, 0.8114, 0.2547], ["O", 0.7256, 0.1104, 0.2592], ["Ga", 0.3564, 0.0858, 0.1108]]}, "structure_after_r2scan": {"lattice_angstrom": [[11.821, -0.074, -0.24], [-0.074, 11.513, 0.152], [-0.24, 0.152, 11.94]], "sites_fractional": [["O", 0.3282, 0.5441, 0.2344], ["O", 0.8967, 0.705, 0.5452], ["O", 0.3696, 0.6479, 0.9912], ["O", 0.5806, 0.8149, 0.0375], ["Ga", 0.438, 0.2763, 0.5435], ["O", 0.0213, 0.7831, 0.7512], ["Ga", 0.0729, 0.1401, 0.8083], ["O", 0.6265, 0.7445, 0.7788], ["Ga", 0.0779, 0.7435, 0.8934], ["O", 0.4399, 0.7485, 0.2368], ["O", 0.5336, 0.1824, 0.6686], ["O", 0.258, 0.0894, 0.9921], ["Ga", 0.671, 0.4038, 0.6236], ["O", 0.3329, 0.1232, 0.2594], ["Ga", 0.8292, 0.1983, 0.7702], ["O", 0.3747, 0.3544, 0.6557], ["Ga", 0.7697, 0.3075, 0.981], ["Ga", 0.5763, 0.1575, 0.2192], ["Ga", 0.9496, 0.8334, 0.4618], ["Ga", 0.3739, 0.5122, 0.3899], ["Ga", 0.5006, 0.9241, 0.949], ["Si", 0.02, 0.4368, 0.381], ["Ga", 0.8299, 0.5893, 0.4608], ["Ga", 0.6052, 0.0632, 0.6038], ["O", 0.1373, 0.1875, 0.4063], ["Ga", 0.3195, 0.2984, 0.7895], ["Ga", 0.8992, 0.9599, 0.9659], ["O", 0.9792, 0.6212, 0.9442], ["Ga", 0.5156, 0.773, 0.659], ["O", 0.7835, 0.863, 0.9033], ["O", 0.7119, 0.5345, 0.543], ["Ga", 0.3884, 0.5236, 0.6651], ["O", 0.6339, 0.3855, 0.0152], ["O", 0.9389, 0.0904, 0.8816], ["O", 0.6767, 0.8661, 0.254], ["O", 0.9001, 0.1644, 0.4866], ["Ga", 0.3253, 0.7347, 0.8575], ["Ga", 0.2216, 0.7073, 0.5338], ["O", 0.5258, 0.0117, 0.2634], ["O", 0.1806, 0.2492, 0.8111], ["O", 0.2362, 0.8181, 0.6379], ["O", 0.0945, 0.7513, 0.4463], ["Ga", 0.7869, 0.7569, 0.264], ["Ga", 0.1117, 0.894, 0.6732], ["O", 0.8113, 0.7229, 0.1164], ["O", 0.0203, 0.3938, 0.5099], ["O", 0.7243, 0.6599, 0.3653], ["O", 0.539, 0.5039, 0.3516], ["O", 0.5383, 0.285, 0.2891], ["O", 0.9961, 0.8383, 0.0048], ["O", 0.4117, 0.6734, 0.7342], ["Ga", 0.2767, 0.2193, 0.3691], ["Ga", 0.5307, 0.8681, 0.1807], ["O", 0.7535, 0.088, 0.6679], ["O", 0.3773, 0.1421, 0.4793], ["O", 0.9341, 0.8079, 0.3055], ["O", 0.7339, 0.382, 0.349], ["O", 0.1909, 0.6329, 0.8463], ["O", 0.4962, 0.1789, 0.0857], ["Si", 0.8322, 0.1111, 0.1728], ["O", 0.4506, 0.2523, 0.874], ["Ga", 0.9321, 0.2906, 0.5804], ["Ga", 0.4324, 0.5908, 0.1289], ["Si", 0.3359, 0.7827, 0.32], ["O", 0.5896, 0.047, 0.4552], ["Ga", 0.9936, 0.1748, 0.3652], ["O", 0.4573, 0.5391, 0.5311], ["O", 0.5636, 0.9282, 0.675], ["Ga", 0.174, 0.5238, 0.1896], ["O", 0.8256, 0.6062, 0.7635], ["O", 0.9275, 0.5388, 0.3607], ["O", 0.9467, 0.0937, 0.2451], ["O", 0.9621, 0.3314, 0.3011], ["O", 0.5959, 0.4708, 0.7374], ["O", 0.0592, 0.6437, 0.183], ["O", 0.6946, 0.6003, 0.9531], ["Si", 0.6745, 0.5149, 0.0646], ["O", 0.2085, 0.8205, 0.9337], ["Ga", 0.6899, 0.9784, 0.3624], ["Ga", 0.7132, 0.7592, 0.9958], ["Ga", 0.5658, 0.1634, 0.8203], ["Ga", 0.9305, 0.5059, 0.8456], ["O", 0.3991, 0.4362, 0.0483], ["O", 0.5859, 0.5762, 0.1382], ["O", 0.2997, 0.4571, 0.816], ["Ga", 0.9567, 0.695, 0.0752], ["Ga", 0.2783, 0.5124, 0.962], ["O", 0.1505, 0.0047, 0.7795], ["Ga", 0.5913, 0.6165, 0.4629], ["O", 0.8121, 0.8817, 0.6803], ["O", 0.8132, 0.2492, 0.1245], ["Ga", 0.8794, 0.7404, 0.6933], ["O", 0.3488, 0.3548, 0.418], ["O", 0.1628, 0.474, 0.0501], ["O", 0.3135, 0.6732, 0.4118], ["Ga", 0.6922, 0.902, 0.7735], ["Ga", 0.8266, 0.3771, 0.2337], ["O", 0.8755, 0.368, 0.8955], ["Ga", 0.6732, 0.5941, 0.7931], ["O", 0.9684, 0.1896, 0.6984], ["O", 0.5852, 0.3316, 0.5031], ["Ga", 0.8638, 0.0206, 0.578], ["O", 0.6005, 0.0149, 0.8732], ["O", 0.023, 0.4703, 0.7367], ["Si", 0.6005, 0.3771, 0.3694], ["O", 0.3698, 0.8902, 0.3976], ["Ga", 0.4309, 0.0325, 0.3847], ["O", 0.8012, 0.325, 0.6574], ["O", 0.71, 0.2166, 0.8667], ["O", 0.386, 0.8915, 0.8474], ["Ga", 0.1625, 0.5233, 0.7372], ["O", 0.5643, 0.7546, 0.5205], ["O", 0.1404, 0.4699, 0.3309], ["Ga", 0.2528, 0.9677, 0.901], ["Ga", 0.0847, 0.7525, 0.2923], ["O", 0.427, 0.9496, 0.0798], ["O", 0.2347, 0.5623, 0.6085], ["O", 0.8152, 0.9386, 0.4497], ["Ga", 0.4841, 0.3202, 0.0115], ["O", 0.0061, 0.9455, 0.5646], ["O", 0.7972, 0.4834, 0.1219], ["O", 0.8159, 0.0213, 0.0754], ["O", 0.2203, 0.8065, 0.2468], ["O", 0.7245, 0.1081, 0.2583], ["Ga", 0.3546, 0.0862, 0.1126]]}, "run_times": ["r²SCAN and HSE06 on the channel in our DFT code, 2 runs (3 to 12 atoms): 17 to 235 s each on 16 vCPUs (AMD EPYC, Intel Xeon).", "melt, quench and vibrations of the glass with PET-MAD, 6 runs (125 atoms): 2,671 to 3,158 s each on 4 vCPUs (AMD EPYC).", "r²SCAN relaxation of the glass in our DFT code, 6 runs (125 atoms): 157 to 601 s each on 16 vCPUs (AMD EPYC, Intel Xeon).", "levels of the glass in our DFT code, once with HSE06 and twice with dielectric-dependent PBE0, 6 runs (125 atoms): 372 to 672 s each on 16 vCPUs (AMD EPYC).", "melt and quench of the film with PET-MAD, 16 runs (183 atoms): 2,686 to 5,617 s each on 4 vCPUs (AMD EPYC).", "relaxation of the sheet on the film with PET-MAD and D3, 16 runs (219 atoms): 542 to 863 s each on 4 vCPUs (AMD EPYC).", "r²SCAN+rVV10 relaxation of the stack in our DFT code, 16 runs (219 atoms): 113 to 386 s each on 16 vCPUs (AMD EPYC, Intel Xeon)."]}